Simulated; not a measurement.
{"formula": "CaLa3Ti4O12", "space_group": "Pm", "property": "magnetic ordering temperature, exchange couplings and magnons", "method": {"name": "r²SCAN+U (U = 1.4 eV on Ti) fit to collinear orders' energies, with a classical Monte Carlo", "program": "The DFT code and UppASD 6.0.2", "known_error": "On oxides and fluorides with a U it was mostly too low, and came within a quarter of the measured ordering temperature for 7 of 9 in our first test but only 1 of 11 in a second, where it gave 0.1 to 2 times the measured one, and it was far too high for a ferromagnetic iodide."}, "notes": ["Those differ slightly, which adds to the error of any difference between the runs, and can by itself fail a check.", "The Curie–Weiss temperature is much rougher than an ordering temperature, and can have the wrong sign where couplings compete.", "With a U the couplings and magnons may still be too strong. Classical spins order too low, which can hide that in the temperature.", "An element's sites are numbered as they come in the structure.", "The remaining notes are on the crystal's structure and ground state.", "r²SCAN+U can choose the wrong magnetic order, or give one to a crystal that really has none.", "A U can give moments to a compound with one d electron that really has none, as it does the metal SrVO₃, and VO₂, whose ions really pair."], "caution": "Some of these results are doubtful; see the notes after them.", "structure": {"cell": {"a": 5.592, "b": 7.818, "c": 5.597, "beta": 90.84}, "sites": [["Ca", "1a", 0.0081, 0, 0.0062], ["La", "1a", 0.489, 0, 0.5035], ["La", "1b", 0.4983, 0.5, 0.4173], ["La", "1b", 0.9847, 0.5, 0.9208], ["Ti", "2c", 0.4943, 0.2453, 0.9602], ["Ti", "2c", 0.9935, 0.2445, 0.4598], ["O", "1a", 0.5824, 0, 0.9581], ["O", "1a", 0.92, 0, 0.43], ["O", "1b", 0.071, 0.5, 0.48], ["O", "1b", 0.4185, 0.5, 0.9604], ["O", "2c", 0.1968, 0.2042, 0.7459], ["O", "2c", 0.2834, 0.2123, 0.2528], ["O", "2c", 0.7063, 0.2905, 0.6684], ["O", "2c", 0.786, 0.2957, 0.1793]], "relaxed_in": "r²SCAN+U (U = 1.4 eV on Ti)", "starting_structure": "a guess, made by putting other elements into another crystal's structure, and relaxing or resizing it with learned potentials"}, "values": {"neel_temperature_K": null}, "ground_state": {"method": "r²SCAN+U", "program": "dft", "energy_above_hull_meV_per_atom": 4, "magnetic_order": "antiferromagnetic"}, "notes_on_the_results": {"notes": ["The fit is too poor for any of the figures below to be given as a value. Such a misfit comes from couplings of more than two spins, from orbitals that are filled differently in different orders, or from longer couplings than could be fitted.", "The couplings are from the energies of collinear orders, with the relaxed crystal held. 54 runs were made, in cells of up to 40 atoms, of which 8 are left out, for moments that changed their sizes or directions. The k-meshes have 36 to 72 points.", "They are fitted to E = −Σ J e·e over pairs of unit vectors, so a positive J favours parallel spins. There are 7 couplings, out to 4.0 Å, which take in those of longer bonds. Of the couplings, 5 are too small to tell from none, and taken as none. The fit misses the energies by 6.3 meV per spin, where those energies span 57 meV per spin. The spins are Ti1 1.0 and Ti2 0.5 μB, by the orders' net moments.", "The chief couplings in meV, each with the first atom's number of such neighbours: Ti2–Ti2 +60.6 (1 at 3.82 Å); Ti1–Ti1 +18.4 (1 at 3.98 Å).", "All of one atom's couplings add up to: Ti1 +18.4, Ti2 +60.6 meV.", "In the model this order is stable against every small turn, so no spiral, canting or other order lies lower.", "In a classical Monte Carlo (UppASD) it is disordered even at a twenty-fifth of the 235 K of mean field, so no ordering temperature or magnons are given. Its couplings of over a twentieth of the strongest join the spins only into small groups. The Curie–Weiss temperature is +104 K.", "With the same couplings, quantum spins that all had one S would have mean-field and Curie–Weiss temperatures (S + 1)/S times as large as these classical ones. But the model's moments differ in size, and if the real spins do too, no such factor holds."]}, "run_times": {"this_property": ["r²SCAN+U single point, 42 runs (spin-polarised): from 21 s (20 atoms, 72 k-points) to 3.0 min (40 atoms, 36 k-points) on 16 vCPUs, summing to 37 min.", "r²SCAN+U single point, 12 runs (spin-polarised): from 84 s (20 atoms, 72 k-points) to 6.5 min (40 atoms, 40 k-points) on 16 vCPUs (AMD EPYC), summing to 39 min.", "UppASD, classical Heisenberg Monte Carlo temperature scan with the model's ground state and spin waves (8 spins and 4 couplings per cell, supercells of some thousands of spins): 6 s on 16 vCPUs (AMD EPYC).", "Together these used 20 vCPU-hours."]}}